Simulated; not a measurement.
{"formula": "NaCd4P3", "space_group": "R-3m", "property": "effective masses", "method": {"name": "r²SCAN without spin–orbit coupling or phonons, as the bare bands' conductivity masses, averaged over each edge's carriers at 300 K", "program": "The DFT code and BoltzTraP2 26.3.1", "known_error": "In our tests against HSE06 with spin–orbit coupling, r²SCAN's mean masses were 8% off for the electrons of 12 semiconductors and 13% off for the holes of nine, which were mostly too light."}, "notes": ["A carrier's mass is the harmonic mean over directions.", "The distance to the next band is the least at one k-point, among the states within 0.1 eV of the edge.", "Spin–orbit coupling splits a degenerate valence top, and can make the holes' density-of-states mass lighter."], "caution": "The crystal's structure or ground state is in some doubt; see the notes after the results.", "values": {"electron_mass_mₑ": 0.082, "electron_masses_by_direction_mₑ": {"in the ab plane": 0.063, "along c": 0.21}, "electron_density_of_states_mass_mₑ": 0.082, "effective_density_of_conduction_states_at_300_K_per_cm3": 5.9e+17, "conduction_bottom_at": "Γ", "distance_to_the_next_conduction_band_eV": 0.72, "hole_mass_mₑ": 0.53, "hole_masses_by_direction_mₑ": {"in the ab plane": 0.4, "along c": 1.6}, "hole_density_of_states_mass_mₑ": 0.97, "effective_density_of_valence_states_at_300_K_per_cm3": 2.4e+19, "valence_top_at": "Γ", "distance_to_the_next_valence_band_eV": 0.0}, "structure": {"cell": {"a": 4.346, "c": 33.447}, "sites": [["Na", "3a", 0, 0, 0], ["Cd", "6c", 0, 0, 0.2005], ["Cd", "6c", 0, 0, 0.4018], ["P", "3b", 0, 0, 0.5], ["P", "6c", 0, 0, 0.278]], "relaxed_in": "r²SCAN", "starting_structure": "a calculated one from the Open Quantum Materials Database"}, "ground_state": {"method": "r²SCAN", "program": "dft", "energy_above_hull_meV_per_atom": 0, "magnetic_order": "none"}, "notes_on_the_results": {"notes": ["Two bands meet at the valence top.", "The remaining notes are on the crystal's structure and ground state.", "In r²SCAN, a gap as narrow as this crystal's is often half the real one, or less."]}, "run_times": {"this_property": ["r²SCAN single point with band energies, 4 runs (8 atoms, 144 k-points): from 7 s (bands at 48 k-points) to 15 s (bands at 136 k-points) on 4 vCPUs (AMD EPYC), summing to 49 s.", "r²SCAN single point with band energies, 2 runs (8 atoms, 144 k-points, bands at 320 k-points): 8 s each on 16 vCPUs (AMD EPYC).", "BoltzTraP2, band interpolation and Boltzmann transport (8 atoms, 6 bands, 396 irreducible k-points): 18 s on 4 vCPUs (AMD EPYC).", "Together these used 8.7 vCPU-minutes."]}}